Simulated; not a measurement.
{"formula": "BaF2", "space_group": "Fm-3m", "property": "point defect", "of": {"defect": "Na on Ba's site"}, "method": {"name": "DD-RSH-CAM supercell at one k-point, with the atoms held where r²SCAN left them after a search in PBEsol, and corrected for its size", "program": "VASP 6.6.1, with our DFT code for the band gap and the permittivities, and pydefect 0.10.1 for the correction", "known_error": "Four deep acceptors' levels were 0.4 to 1.2 eV deeper than measured."}, "notes": ["Charges from +1 to −1 were calculated, in a supercell of 48 atoms whose images lie 10.7 Å apart. There, at one mean-value k-point, away from Γ, VASP relaxed eleven defect structures with PBEsol, and then, with r²SCAN, the best at each charge that the defect held. A relaxation stops, often at its first step in the second functional, once it is predicted to gain under 4 meV more in the first or 8 meV in the second, and that gain is counted. One that runs out of steps may have up to 50 meV left. The size correction (after Kumagai and Oba) uses a static permittivity of 7.7.", "Only the nearest neighbours are listed, so longer bonds may be left out.", "In our tests on seven alkali halides, DD-RSH-CAM's gap was within 0.45 eV of the measured one in five, and 0.8 and 1.3 eV too wide in the two fluorides. So this gap may be too wide, and levels may lie nearer one edge or both than is given.", "The remaining notes are on the crystal's structure and ground state.", "The gap of a halide in r²SCAN is typically 25 to 35% too narrow, by our tests."], "caution": "Some of these results are doubtful; see the notes after them.", "values": {"host_band_gap_eV": 12.46, "stable_charges": [0, -1], "further_charges_may_be_stable": true, "transition_levels": [{"charges": "0/-1", "above_valence_band_eV": 4.0, "below_conduction_band_eV": 8.47}]}, "structure": {"cell": {"a": 6.194}, "sites": [["Ba", "4a", 0, 0, 0], ["F", "8c", 0.25, 0.25, 0.25]], "relaxed_in": "r²SCAN", "starting_structure": "a measured one from the Crystallography Open Database"}, "ground_state": {"method": "r²SCAN", "program": "our DFT code", "energy_above_hull_meV_per_atom": 0, "magnetic_order": "none"}, "notes_on_the_results": {"notes": ["VASP then ran DD-RSH-CAM on three of the defect's structures and on the perfect cell, with the atoms held. Those are the states that were stable in r²SCAN or might become so, and the hybrid hasn't tested any other charge. The valence-band top is the perfect cell's highest level, moved by r²SCAN's step from its k-point to the true top, and the gap of 12.5 eV is DD-RSH-CAM's by our DFT code. DD-RSH-CAM's share of exact exchange falls from 100% at short range to 44% at long range, which is the inverse of the crystal's electronic permittivity, and is half way between at 0.3 Å.", "As the Fermi level rises through the gap, the defect's charge goes from 0 to −1. (0/−1) lies 4.00 eV above the valence-band top and 8.47 eV below the conduction-band bottom. No positive state was found to be stable in the gap (but no starting structure put a second hole into the first one's distortion).", "Counting from the valence-band top, the study from r²SCAN's energies, in HSE06's gap of 8.8 eV, has (0/−1) at 2.81 eV. That puts (0/−1) 5.96 eV below HSE06's conduction-band bottom. That study's energy at a charge of 0 isn't plain r²SCAN's, whose self-interaction tends to spread a carrier. The trapped hole's energy is taken from its orbital, as calculated in the same structure without that carrier.", "At a charge of −1, it has 4 F at 2.37 Å, where Ba had 8 F at 2.68 Å (of which 4 F are now 3.13 Å away), and lies 0.5 Å off the site. At a charge of 0, with one unpaired electron and 99% of the atoms' spin on two F, it has 6 F at 2.37 to 2.51 Å, where Ba had 8 F at 2.68 Å (of which 2 F are now 3.15 Å away), and lies 0.4 Å off the site.", "At a charge of 0, DD-RSH-CAM leaves a force of 0.8 eV/Å, net of any in the perfect cell, on an atom, so that state might gain up to some tenths of an eV by relaxing. With self-interaction taken out, the study in r²SCAN traps a hole 2.81 eV from the valence-band top, at a charge of 0. Methods can differ by half an eV or more on such a carrier, even on one structure."]}, "run_times": {"this_property": ["Our DFT code, r²SCAN DFPT permittivity and Born charges with their ground state (3 atoms, 6×6×6 k-mesh, further k-points of its own for the field's response): 5 s on 4 vCPUs (AMD EPYC).", "Our DFT code, RPA@r²SCAN dielectric matrix at one q-point with its ground state (3 atoms, 2×2×2 k-mesh, 533 empty bands, 150 eV screening cutoff): 3 s on 4 vCPUs (AMD EPYC).", "Our DFT code, DD-RSH-CAM single point (3 atoms, 5×5×5 k-mesh): 5 s on 16 vCPUs (AMD EPYC).", "Our DFT code, DD-RSH-CAM's screened stand-in single point with band energies (3 atoms, 5×5×5 k-mesh, bands at 2 k-points): 11 s on 16 vCPUs (AMD EPYC).", "Our DFT code, r²SCAN single point (3 atoms, 6×6×6 k-mesh): 4 s on 4 vCPUs (AMD EPYC).", "Our DFT code, HSE06 single point with band energies (3 atoms, 5×5×5 k-mesh, bands at 2 k-points): 8 s on 16 vCPUs (AMD EPYC).", "Our DFT code, r²SCAN single point with band energies (3 atoms, 7×7×7 k-mesh, bands at 4 k-points): 4 s on 4 vCPUs (AMD EPYC).", "Our DFT code, r²SCAN DFPT Γ-point phonons, permittivity and Born charges with their ground state (3 atoms, 6×6×6 k-mesh, further k-points of its own for the field's response): 9 s on 4 vCPUs (AMD EPYC).", "pydefect, finite-size charge corrections, 22 runs: 2 to 3 s each on 4 vCPUs, summing to 53 s.", "Its runs, timed or not, include those on the perfect crystal, and the semilocal search for the defect's structures."]}}